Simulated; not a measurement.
{"material": "amorphous SiO₂/largely crystalline HfO₂ with an oxide layer of 75% Sr and 25% La", "family": "dipole layers between amorphous silica and largely crystalline hafnia", "design": {"dopant": "La", "codopant": "Sr", "share": 75}, "added_cations_1e14_per_cm2": {"La": 1.81, "Sr": 5.44}, "method": "Learned potentials made this structure. NEP89 quenched the two films, and PET-MAD relaxed them, and then, with every mass set to 25 u, melted the middle of the stack at 5000 K, held it at 3200 K for 4.5 ps, cooled it to 1400 K in 9 ps and then to 100 K, and relaxed it. r²SCAN at 500 eV (PAW, Γ point, dipole correction) then relaxed it for up to 12 steps, towards 0.12 eV/Å. Atoms tagged 0 stayed where the potentials put them, and those tagged 2 moved as one body. The undoped stacks' and crystalline oxides' values were calculated beforehand in the DFT code, with the same PAW files. A threshold shift is the vacuum step of a blank, which is the same stack with a layer of HfO₂, less this stack's.", "check_against_measurements": "This method missed its check: for six elements, differences between mean shifts were 0.32 V off, where 0.25 was allowed and predicting no change gives 0.44. That supports a large change's direction, and not its size. The other quantities are unchecked. Measured with Sr alone, in other stacks: the most negative of five caps of unknown dose (Kirsch et al., Applied Physics Letters, 2008), whose shifts were 0.25 to 0.6 V in size (Sivasubramani et al., VLSI Symposium 2007).", "limits": "There is no silicon channel, gate metal or fixed charge, and the layer was put at the interface by hand. The potentials have no explicit long-range electrostatics. PET-MAD's energies favour large dipoles more than r²SCAN's do, so it probably exaggerates differences between layers. The slab's free faces can set its gap. The melt's height is fixed by an assumed volume for each oxide, which the added thickness mostly repeats.", "note": "This is one small glass. Its step scatters from glass to glass by 0.6 to 1.2 V, depending on the layer, so only the mean of many is a prediction. A state's shares are as the DFT code divides it among the atoms, and another division would give other shares.", "zero_of_the_shifts": "The blank only adds HfO₂ to HfO₂, which should shift nothing, yet its vacuum step lies 0.26 ± 0.05 V from that of the stack with no layer, for an unknown cause. So the zero of these shifts is unsure by about that much, and those from the blank were mostly more negative than the measured ones.", "threshold_shift_of_all_cells_V": {"mean": -1.017, "standard_error": 0.077, "cells": 128, "mean_from_the_stack_with_no_layer": -0.752}, "r2SCAN": {"vacuum_step_hafnia_less_silica_eV": -0.231, "slab_gap_eV": 4.05, "highest_filled_state_shares": {"Si": 0.0, "O": 0.95, "Hf": 0.04, "Sr": 0.0, "La": 0.0}, "lowest_empty_state_shares": {"Si": 0.0, "O": 0.37, "Hf": 0.63, "Sr": 0.0, "La": 0.0}, "threshold_shift_V": -1.744, "largest_force_left_eV_per_angstrom": 0.118, "dopants": {"La": {"effective_coordination_number": 5.51, "oxygen_bond_angstrom": 2.477, "share_of_its_oxygens_on_Si": 0.83, "share_of_its_oxygens_on_Hf": 0.58}, "Sr": {"effective_coordination_number": 5.76, "oxygen_bond_angstrom": 2.555, "share_of_its_oxygens_on_Si": 0.83, "share_of_its_oxygens_on_Hf": 0.4}}, "Si_O_Si_bridges": 34, "oxygens_on_one_Si": 28, "O_O_bonds": 0}, "structure_from_the_learned_potentials": {"cell_angstrom": [10.5, 10.5, 29.0], "elements": "Si Si O O O Si O Si Si O O Si O O Si O O O O O O Si O O Si Si Si Si O O O Si O O O O Si O Si O O O O O Si O O O Si O O Si O Si O O Si O O O Si O Si O O O O O Si O Si O O O O Hf O Hf O Hf O O Hf O Hf Hf O O Hf O O O Hf O Hf O Hf O O O Hf O Hf O Hf Hf O Hf O O O O O O O O O O O O Hf O O O O Hf Hf O O Hf O O O Hf Hf Hf O Hf O O Hf O O O Sr O Sr O O O O La Sr Sr O O Sr Sr La O O", "tags": "01101100010001111011011010111101100111011111110010010011101000001100010021211111222212222112121221111122111221211121212122121212122221222111221111111111111111111", "positions_angstrom": [[5.265, 9.789, 6.089], [7.408, 5.878, 9.126], [0.091, 10.065, 18.38], [4.364, 3.748, 6.494], [8.511, 5.245, 10.159], [7.921, 6.352, 14.213], [2.082, 4.79, 7.144], [4.171, 7.804, 8.102], [0.012, 1.104, 6.816], [3.695, 1.864, 11.463], [4.382, 6.175, 7.822], [0.307, 8.926, 5.824], [2.952, 1.602, 7.299], [3.776, 5.125, 15.087], [0.172, 0.096, 12.806], [3.911, 10.121, 15.617], [7.622, 7.956, 14.311], [5.263, 8.869, 7.466], [10.017, 3.288, 11.074], [9.33, 10.255, 11.981], [6.665, 4.502, 8.614], [5.427, 7.884, 10.79], [1.804, 2.931, 9.064], [0.81, 10.486, 5.928], [7.775, 1.477, 16.146], [8.231, 9.89, 6.061], [10.383, 10.376, 16.828], [4.208, 8.8, 16.51], [7.889, 5.687, 12.786], [3.514, 9.82, 12.2], [0.596, 0.721, 8.314], [0.473, 5.564, 14.328], [7.69, 4.663, 18.003], [3.448, 6.298, 5.453], [4.139, 8.991, 5.163], [4.04, 9.153, 18.114], [2.852, 0.458, 11.34], [8.037, 2.658, 9.49], [2.056, 1.378, 8.632], [9.584, 6.404, 14.574], [9.258, 8.326, 9.621], [2.556, 3.837, 17.808], [4.759, 7.431, 12.194], [1.253, 6.083, 13.007], [9.309, 3.877, 9.8], [1.347, 0.873, 11.845], [1.498, 8.148, 5.033], [10.365, 4.466, 8.621], [3.851, 3.576, 14.682], [6.758, 9.815, 5.402], [2.825, 8.132, 7.244], [6.418, 3.147, 9.372], [8.307, 6.558, 7.914], [2.994, 7.885, 5.636], [4.174, 8.051, 9.683], [2.743, 0.389, 9.695], [5.049, 2.537, 12.077], [8.932, 0.849, 6.453], [0.847, 9.169, 13.222], [9.318, 9.075, 5.135], [3.603, 5.219, 6.714], [0.397, 2.699, 6.705], [4.455, 2.186, 7.1], [5.073, 0.924, 6.263], [6.175, 1.633, 12.705], [1.255, 5.745, 15.732], [5.297, 2.321, 8.499], [10.45, 8.149, 7.243], [1.056, 3.74, 7.814], [6.402, 6.807, 9.947], [9.045, 8.014, 8.072], [8.076, 9.159, 7.494], [2.221, 5.638, 23.907], [7.905, 2.852, 15.302], [9.216, 5.638, 23.904], [7.606, 8.837, 16.234], [7.25, 10.022, 18.113], [4.153, 7.956, 19.734], [9.187, 9.485, 20.422], [7.568, 5.38, 19.827], [9.21, 2.828, 23.963], [2.215, 0.387, 23.913], [0.468, 1.679, 23.541], [0.472, 0.426, 21.958], [6.507, 4.035, 16.545], [9.223, 9.517, 22.444], [9.221, 0.389, 23.915], [0.467, 3.152, 22.155], [3.969, 6.927, 23.539], [5.861, 4.331, 20.304], [3.603, 6.328, 18.821], [5.718, 8.077, 23.966], [7.575, 8.504, 19.527], [5.714, 0.387, 23.9], [0.518, 7.025, 20.276], [7.476, 0.42, 21.957], [2.219, 4.265, 22.436], [9.388, 4.355, 20.239], [0.046, 3.998, 14.089], [4.294, 3.586, 13.096], [3.007, 5.691, 16.868], [3.162, 7.621, 16.092], [9.214, 4.263, 22.438], [7.454, 5.674, 21.957], [0.706, 3.855, 18.997], [4.086, 4.078, 19.338], [9.694, 9.139, 16.101], [5.712, 4.267, 22.44], [2.221, 2.83, 23.964], [4.918, 2.787, 15.598], [2.219, 8.08, 23.965], [7.952, 7.617, 17.762], [1.03, 1.961, 19.342], [2.285, 4.265, 20.333], [7.473, 8.398, 22.154], [2.17, 8.273, 20.328], [5.714, 5.635, 23.918], [1.206, 0.714, 16.306], [3.956, 0.418, 21.952], [8.372, 1.626, 19.644], [5.719, 9.509, 22.436], [5.711, 2.828, 23.964], [9.012, 6.984, 20.028], [3.97, 8.394, 22.146], [5.836, 9.657, 20.249], [3.964, 1.678, 23.533], [0.371, 2.482, 15.495], [3.966, 3.142, 22.139], [4.72, 2.104, 19.038], [7.468, 6.927, 23.541], [0.472, 8.398, 22.144], [0.473, 5.675, 21.952], [7.461, 3.148, 22.145], [10.1, 0.751, 19.892], [0.471, 6.931, 23.535], [2.22, 9.516, 22.438], [3.973, 5.671, 21.955], [6.544, 1.023, 19.258], [6.156, 7.072, 19.828], [0.845, 6.006, 18.667], [7.464, 1.681, 23.535], [9.224, 8.077, 23.967], [7.22, 5.535, 15.418], [5.68, 8.308, 16.128], [8.264, 3.209, 12.91], [10.476, 3.613, 17.109], [5.902, 9.804, 13.383], [10.35, 1.304, 13.878], [5.793, 3.352, 10.848], [4.902, 4.709, 17.524], [6.349, 9.192, 11.004], [2.829, 7.903, 13.488], [9.559, 6.025, 17.02], [8.119, 10.436, 9.991], [6.797, 1.985, 17.366], [9.34, 1.19, 16.607], [9.476, 7.688, 11.958], [1.614, 3.419, 12.133], [3.418, 1.402, 17.032], [2.402, 2.793, 14.92], [7.231, 0.183, 15.38]]}, "structure_after_r2SCAN": {"cell_angstrom": [10.5, 10.5, 29.0], "elements": "Si Si O O O Si O Si Si O O Si O O Si O O O O O O Si O O Si Si Si Si O O O Si O O O O Si O Si O O O O O Si O O O Si O O Si O Si O O Si O O O Si O Si O O O O O Si O Si O O O O Hf O Hf O Hf O O Hf O Hf Hf O O Hf O O O Hf O Hf O Hf O O O Hf O Hf O Hf Hf O Hf O O O O O O O O O O O O Hf O O O O Hf Hf O O Hf O O O Hf Hf Hf O Hf O O Hf O O O Sr O Sr O O O O La Sr Sr O O Sr Sr La O O", "tags": "01101100010001111011011010111101100111011111110010010011101000001100010021211111222212222112121221111122111221211121212122121212122221222111221111111111111111111", "positions_angstrom": [[5.265, 9.789, 6.089], [7.423, 5.866, 9.131], [0.52, 9.904, 18.163], [4.364, 3.748, 6.494], [8.521, 5.208, 10.137], [8.183, 6.239, 14.112], [2.082, 4.79, 7.144], [4.171, 7.804, 8.102], [0.012, 1.104, 6.816], [3.822, 1.882, 11.404], [4.382, 6.175, 7.822], [0.307, 8.926, 5.824], [2.952, 1.602, 7.299], [4.05, 5.061, 15.111], [0.288, 0.144, 12.729], [4.204, 10.028, 15.486], [7.96, 7.869, 14.102], [5.263, 8.869, 7.466], [10.098, 3.251, 11.007], [9.437, 10.323, 11.915], [6.665, 4.502, 8.614], [5.45, 7.88, 10.782], [1.82, 2.936, 9.06], [0.81, 10.486, 5.928], [8.187, 1.425, 16.046], [8.231, 9.89, 6.061], [10.773, 10.303, 16.632], [4.614, 8.751, 16.406], [8.256, 5.554, 12.699], [3.617, 9.852, 12.175], [0.596, 0.721, 8.314], [0.735, 5.557, 14.27], [8.138, 4.595, 17.842], [3.448, 6.298, 5.453], [4.139, 8.991, 5.163], [4.568, 9.131, 18.01], [2.957, 0.487, 11.311], [8.081, 2.642, 9.419], [2.056, 1.378, 8.632], [9.792, 6.246, 14.642], [9.271, 8.329, 9.614], [3.037, 3.702, 17.727], [4.808, 7.418, 12.19], [1.391, 6.176, 12.922], [9.323, 3.854, 9.779], [1.461, 0.946, 11.8], [1.498, 8.148, 5.033], [10.365, 4.466, 8.621], [4.137, 3.536, 14.663], [6.758, 9.815, 5.402], [2.825, 8.132, 7.244], [6.462, 3.131, 9.334], [8.307, 6.558, 7.914], [2.994, 7.885, 5.636], [4.185, 8.04, 9.682], [2.792, 0.396, 9.668], [5.192, 2.509, 12.036], [8.932, 0.849, 6.453], [0.962, 9.215, 13.118], [9.318, 9.075, 5.135], [3.603, 5.219, 6.714], [0.397, 2.699, 6.705], [4.455, 2.186, 7.1], [5.073, 0.924, 6.263], [6.321, 1.572, 12.615], [1.587, 5.823, 15.616], [5.297, 2.321, 8.499], [10.45, 8.149, 7.243], [1.056, 3.74, 7.814], [6.416, 6.8, 9.938], [9.045, 8.014, 8.072], [8.076, 9.159, 7.494], [2.802, 5.463, 23.762], [8.336, 2.827, 15.252], [9.798, 5.463, 23.758], [8.023, 8.782, 16.006], [7.724, 9.922, 17.936], [4.709, 7.891, 19.615], [9.775, 9.278, 20.266], [8.084, 5.227, 19.688], [9.791, 2.653, 23.818], [2.796, 0.212, 23.768], [1.049, 1.504, 23.396], [1.052, 0.251, 21.812], [6.864, 3.978, 16.443], [9.804, 9.342, 22.298], [9.802, 0.214, 23.77], [1.048, 2.977, 22.01], [4.55, 6.752, 23.394], [6.428, 4.139, 20.168], [4.115, 6.275, 18.769], [6.299, 7.902, 23.821], [8.127, 8.375, 19.308], [6.295, 0.212, 23.754], [1.098, 6.888, 20.12], [8.057, 0.245, 21.812], [2.8, 4.09, 22.291], [9.96, 4.215, 20.073], [0.441, 3.972, 13.99], [4.499, 3.578, 13.059], [3.304, 5.656, 16.895], [3.546, 7.564, 16.121], [9.795, 4.088, 22.292], [8.036, 5.499, 21.812], [1.22, 3.677, 18.891], [4.612, 3.934, 19.245], [10.087, 9.108, 15.842], [6.292, 4.092, 22.295], [2.802, 2.655, 23.819], [5.26, 2.738, 15.516], [2.8, 7.905, 23.82], [8.367, 7.548, 17.506], [1.54, 1.765, 19.117], [2.8, 4.103, 20.215], [8.054, 8.223, 22.009], [2.71, 8.205, 20.184], [6.295, 5.46, 23.773], [1.573, 0.641, 16.101], [4.538, 0.243, 21.807], [8.882, 1.439, 19.484], [6.3, 9.334, 22.291], [6.292, 2.653, 23.819], [9.612, 6.822, 19.688], [4.551, 8.219, 22.001], [6.401, 9.501, 20.099], [4.544, 1.503, 23.388], [0.712, 2.447, 15.388], [4.547, 2.967, 21.993], [5.164, 1.965, 18.927], [8.049, 6.752, 23.396], [1.052, 8.223, 21.999], [1.054, 5.5, 21.807], [8.042, 2.973, 22.0], [10.604, 0.562, 19.718], [1.052, 6.756, 23.39], [2.801, 9.341, 22.293], [4.554, 5.496, 21.81], [7.022, 0.892, 19.094], [6.746, 6.931, 19.674], [1.512, 5.892, 18.49], [8.045, 1.506, 23.39], [9.805, 7.902, 23.822], [7.316, 5.467, 15.23], [6.071, 8.327, 15.907], [8.488, 3.06, 12.869], [10.932, 3.558, 17.026], [6.051, 9.778, 13.385], [10.473, 1.311, 13.83], [5.9, 3.347, 10.82], [5.329, 4.637, 17.484], [6.357, 9.195, 10.972], [2.934, 7.982, 13.543], [10.045, 5.966, 17.051], [8.126, 10.432, 10.014], [7.197, 1.898, 17.262], [9.73, 1.126, 16.548], [9.683, 7.715, 11.944], [1.786, 3.526, 11.925], [3.754, 1.326, 16.972], [2.726, 2.713, 14.898], [7.639, 0.165, 15.223]]}, "run_times": ["melt and quench of 2 cells with the learned potential PET-MAD, 64 runs (161 atoms): 2,054 to 5,359 s each on 4 vCPUs (AMD EPYC, Intel Xeon).", "r²SCAN relaxation, 128 runs (161 atoms): 134 to 1,491 s each on 16 vCPUs (AMD EPYC, Intel Xeon).", "HSE06 single point, 4 runs (161 atoms): 350 to 534 s each on 16 vCPUs (AMD EPYC)."]}